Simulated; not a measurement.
{"formula": "BaTeO4", "space_group": "P2_1/c", "property": "lattice thermal conductivity", "of": {"temperature_K": 300}, "method": {"name": "the phonons' Boltzmann equation with three-phonon, four-phonon and isotope scattering, and wave-like tunnelling between branches, on forces from r²SCAN", "program": "The DFT code, phono3py 4.13 and FourPhonon 1.3, with our own scripts for the force constants", "known_error": "In our test of r²SCAN near 300 K on 44 crystals that are bonded in three dimensions, it lay typically 13% above single crystals' measured values and 50% above polycrystals', and one in ten was off by a factor of 2."}, "notes": ["The conductivity is a mean over directions, for the perfect lattice as it is at 0 K, whether or not that survives to this temperature.", "The force constants were fitted to the forces in 70 randomly displaced supercells, with Born charges found by perturbation theory with r²SCAN.", "The strongest bonds set the cubic forces' share, which says little of a loosely held atom.", "The carriers' medians are weighted by the heat that each mode carries, and that of the free path needn't be the product of the other two. These medians follow whichever modes still carry the heat, so more scattering can raise them.", "The carriers' speed along a direction is only its part that way, and the figures that name no direction are of the mean.", "Branches are counted from the lowest at each wavevector.", "The phonons' mesh has 243 wavevectors, and a listed mode's share of the heat is that of all its equivalent wavevectors together. The modes nearest Γ also stand for the longer waves that the mesh misses, so their shares, and those of the lowest frequencies, depend on the mesh.", "Tunnelling between branches is in the conductivity, and is left out of the shares of the heat and of the medians.", "The grains' walls are taken to scatter every phonon. The values by axis within one grain have the bulk crystal's tunnelling.", "Wavevectors q are in the reciprocal axes of the conventional cell.", "The values leave out spin–orbit coupling.", "The remaining notes are on the crystal's structure and ground state.", "The gap in r²SCAN is typically 20 to 30% too narrow, by our tests."], "values": {"conductivity_W_per_m_K": 2.1, "conductivity_by_axis_W_per_m_K": {"a": 1.9, "b": 2.7, "c": 1.4}, "principal_conductivities_W_per_m_K": [1.4, 2.2, 2.7], "isotopically_pure_conductivity_W_per_m_K": 2.1, "conductivity_in_100_nm_grains_W_per_m_K": 1.7, "conductivity_by_axis_within_one_100_nm_grain_W_per_m_K": {"a": 1.4, "b": 2.3, "c": 1.1}, "frequency_below_which_heat_is_carried_in_100_nm_grains_cm-1": {"50%": 55, "90%": 330}, "percent_of_heat_by_the_lowest_three_branches_in_100_nm_grains": 45, "lattice_thermal_diffusivity_mm2_per_s": 1.1, "isochoric_heat_capacity_MJ_per_m3_K": 1.87, "heat_carriers": {"median_free_path_nm": 16, "median_speed_km_per_s": 1.9, "median_lifetime_ps": 8.5, "percent_of_heat_capacity_that_carries_half_the_heat": 1.4}, "heat_carriers_along_the_best_direction": {"median_speed_km_per_s": 1.5, "median_lifetime_ps": 6.2, "percent_of_heat_capacity_that_carries_half_the_heat": 1.8}, "heat_carriers_along_the_worst_direction": {"median_speed_km_per_s": 1.2, "median_lifetime_ps": 8.4, "percent_of_heat_capacity_that_carries_half_the_heat": 0.63}, "frequency_below_which_heat_is_carried_cm-1": {"50%": 46, "90%": 307}, "percent_of_heat_by_frequency_cm-1": {"0 to 50": 55, "50 to 100": 26, "100 to 150": 5, "150 to 200": 1, "200 to 250": 1, "250 to 300": 1, "300 to 350": 3, "350 to 400": 2, "over 400": 5}, "percent_of_heat_by_branch": {"1": 20, "2": 20, "3": 13, "4": 5, "5": 8, "6": 4, "7 to 72": 30}, "modes_that_carry_the_most_heat": [{"branch": 3, "at": "q = (1/9, 0, 0)", "equivalent_wavevectors": 2, "frequency_cm-1": 31, "speed_km_per_s": 4.7, "lifetime_ps": 31, "percent_of_heat": 4.6}, {"branch": 2, "at": "q = (1/9, 0, −1/3)", "equivalent_wavevectors": 2, "frequency_cm-1": 18, "speed_km_per_s": 2.3, "lifetime_ps": 56, "percent_of_heat": 2.6}, {"branch": 2, "at": "q = (1/9, 1/9, 0)", "equivalent_wavevectors": 4, "frequency_cm-1": 25, "speed_km_per_s": 2.3, "lifetime_ps": 36, "percent_of_heat": 2.6}, {"branch": 5, "at": "q = (0, 0, 1/3)", "equivalent_wavevectors": 2, "frequency_cm-1": 40, "speed_km_per_s": 3.9, "lifetime_ps": 18, "percent_of_heat": 2.5}, {"branch": 1, "at": "q = (0, 1/9, 0)", "equivalent_wavevectors": 2, "frequency_cm-1": 15, "speed_km_per_s": 2.1, "lifetime_ps": 65, "percent_of_heat": 2.4}, {"branch": 1, "at": "q = (1/9, 0, 0)", "equivalent_wavevectors": 2, "frequency_cm-1": 14, "speed_km_per_s": 2.3, "lifetime_ps": 55, "percent_of_heat": 2.1}, {"branch": 1, "at": "q = (1/9, 1/9, 0)", "equivalent_wavevectors": 4, "frequency_cm-1": 21, "speed_km_per_s": 2.1, "lifetime_ps": 32, "percent_of_heat": 1.8}, {"branch": 2, "at": "q = (1/9, 1/9, −1/3)", "equivalent_wavevectors": 4, "frequency_cm-1": 26, "speed_km_per_s": 2.2, "lifetime_ps": 23, "percent_of_heat": 1.6}], "heat_capacity_weighted_anharmonic_linewidth_percent_of_frequency": 1.8, "cubic_forces_at_classical_thermal_displacements_percent_of_harmonic": 14, "four_phonon_percent_of_heat_carrying_phonons_scattering": 9, "tunnelling_percent_of_conductivity": 8}, "structure": {"cell": {"a": 5.957, "b": 5.045, "c": 14.485, "beta": 110.81}, "sites": [["Ba", "4e", 0.1523, 0.1885, 0.1619], ["Te", "4e", 0.4163, 0.2492, 0.4329], ["O", "4e", 0.1089, 0.1438, 0.3529], ["O", "4e", 0.286, 0.5687, 0.4744], ["O", "4e", 0.3912, 0.0746, 0.5537], ["O", "4e", 0.4911, 0.1303, 0.827]], "relaxed_in": "r²SCAN", "starting_structure": "a measured one from the Crystallography Open Database"}, "ground_state": {"method": "r²SCAN", "program": "dft", "energy_above_hull_meV_per_atom": 0, "magnetic_order": "none"}, "notes_on_the_results": {"notes": ["The direction of the lowest principal value lies 19° from c.", "The conductivity would be 10% higher without four-phonon scattering, and 1% lower in the relaxation-time approximation.", "Our own correction for the longest sound waves, which phono3py's mesh samples poorly, gives 12% of the conductivity.", "Tunnelling isn't calculated again for the mean values without four-phonon scattering, with one isotope of each element and in grains, but is held at 0.18 W/(m K).", "By the fitted force constants, the lowest optical mode at Γ is 43 cm⁻¹, moving the atoms mostly along b, with 52% of its kinetic energy on Ba, 29% on Te and 19% on O; and the lowest mode of the waves that double the cell, at q = (0, 0, 1/2), is 21 cm⁻¹, with 47% of its kinetic energy on Ba, 33% on Te and 20% on O. Under 40 cm⁻¹ the fit can be off by tens of cm⁻¹, and can hide a weak instability.", "A separate calculation of its harmonic spectrum, by frozen waves, found no imaginary mode at its own wavevectors."]}, "run_times": {"this_property": ["Drawing of randomly displaced supercells: 2 s on 4 vCPUs (Intel Xeon).", "r²SCAN single point, 64 runs: from 8 s (72 atoms, 3 k-points) to 38 s (120 atoms, 6 k-points) on 16 vCPUs (AMD EPYC), summing to 16 min.", "r²SCAN single point, 10 runs: from 18 s to 22 s (both of those: 72 atoms, 2 k-points) on 4 vCPUs (AMD EPYC), summing to 3.4 min.", "r²SCAN DFPT permittivity and Born charges with their ground state (24 atoms, 24 k-points, further k-points of its own for the field's response): 28 s on 16 vCPUs (AMD EPYC).", "phono3py and FourPhonon, phonon Boltzmann transport with three-phonon scattering and randomly sampled four-phonon processes, after a fit of force constants to given forces (24 atoms, 243 three-phonon q-points): 5.2 min on 16 vCPUs (AMD EPYC).", "Together these used 6.0 vCPU-hours."]}}